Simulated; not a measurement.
{"case": "Sb in place of Ge or Si at the interface of Ge on Si₀.₂₅Ge₀.₇₅(001)", "method": "The results below are calculated by density functional theory, and not measured. Each follows the name of its functional. The learned potential PET-MAD relaxed 184 starting structures. From its lowest and displacements of the best, r²SCAN in our DFT code (PAW, 500 eV, Gaussian smearing of 0.1 eV) relaxed 23 to 0.02 eV/Å on a shifted 3×3 k-mesh, and gave the listed sites' values on 7×7. The cell keeps the clean superlattice's size. HSE06, also in our DFT code, ran on the whole cell at r²SCAN's structures. Its value is its difference from r²SCAN on 2×2, added to r²SCAN's. Taking that on 2×2 with another shift instead moves the energies and shifts that are given by up to 0.06 eV. Band edges are the bulk crystal's in the same functional, placed in the cell by the potential at its atoms. For the lower density, only each region's lowest site, and any undistorted rival of a distorted one, were relaxed again by r²SCAN in a wider cell, with spin where they had it and values on 4×4. The meshes leave a change of under about 0.03 eV between the densities unresolved. A site has spin only where a moment is given. Nothing has spin–orbit coupling.", "check_against_measurements": "Eight partition energies, of B, P and As between Si or Ge and SiGe and of Be and Zn at junctions on GaAs and InP, were compared with values worked out from measured concentrations, after scaling to the measured alloy where that differed. r²SCAN had the preferred side right in all eight and missed them by 0.05 eV (root mean square), and HSE06 by 0.07 eV, against 0.12 eV for guessing no preference. Arsenic was tested only against Ge, and the values on Si are means over two ordered alloys, of which that with 25% Ge gave P no preference. No measurement tested the segregation energies to the interface itself, the shifts, the offsets, any interstitial, any other dopant or host, or any other sort of junction.", "numerical_checks": "In 13 cases at such junctions, r²SCAN single points in VASP came within 0.02 eV of our DFT code's for one segregation energy each and any shift, and a finer k-mesh moved those by up to 0.02 eV. A longer search found no lower site for that energy. In eight more, with Li, Na, Cu, Br, Tl, Pb, Sc and Cd, r²SCAN in VASP came within 0.03 eV.", "limits": "This is one ordered interface at 0 K, with one dopant atom in each cell. It has no steps, dislocations, vacancies, clusters or second phases, which can dominate a real sample, and nothing tests whether so much of the dopant would dissolve.", "interface": "Calculated figures here are r²SCAN's, unless another method is named. The cell is a coherent (001) superlattice of 28 Å of Si₀.₂₅Ge₀.₇₅ and 29 Å of Ge, in the diamond structure, at r²SCAN's lattice constant of Si₀.₂₅Ge₀.₇₅ (a = 5.610 Å). The Ge is compressed by 1.2% in the plane. The Si₀.₂₅Ge₀.₇₅ is an ordered stand-in for the random alloy, in which every atom has one Si and three Ge neighbours. Its planes come in pairs, alternately of pure Ge and half Si, and it ends at both faces in one plane of pure Ge. The atoms and the period were relaxed in r²SCAN from the ideal lattice's sites. No intermixed or stepped interface was tried, and there are no dislocations.", "definitions": "The segregation energy is that of the cell with Sb on the lowest site found at the interface, less that with it on the lowest found in one side's interior, both in place of Ge or Si. It is negative where the dopant prefers the interface, which reaches from about 3.7 Å under the boundary to 2.9 Å over it. The boundary is the height at which Si₀.₂₅Ge₀.₇₅, below, meets Ge. The energies in sites count from that lowest site at the interface. Every cell is neutral and has one dopant, so in an interior too the dopants form a sheet. Its carriers can pass to the other side, 1 to 2 nm away, so that reference isn't a bulk crystal's at a set Fermi level. The shift is the rise that the dopant gives to the bands of Ge against those of Si₀.₂₅Ge₀.₇₅, from the electrostatic potential at each side's deep atoms, followed along its slope to the boundary. Only one of the cell's two interfaces is doped. An offset is the edge of Ge less that of Si₀.₂₅Ge₀.₇₅. Sb was also tried as an interstitial, with DFT only where the potential put that near the lowest. Sites that replace different atoms are compared at the chemical potentials that the crystals SiGe₃ and Ge set.", "warnings": ["The alloy is one ordered arrangement. In r²SCAN two such alloys on Si departed from a steady trend with Ge by about 0.1 eV in the conduction offset and 0.06 eV in donors' energies, so smaller values needn't have a random alloy's sign."], "dopant_density_in_1e14_per_cm2": 1.59, "segregation_energy_eV": {"from the interior of Si₀.₂₅Ge₀.₇₅": {"r2SCAN": 0.01, "HSE06": 0.01}, "from the interior of Ge": {"r2SCAN": -0.03, "HSE06": -0.03}}, "band_offset_shift_eV": {"r2SCAN": null, "HSE06": null}, "lowest_site_at_the_interface": {"relaxed_in": "r2SCAN", "place": "the third atomic layer of Si₀.₂₅Ge₀.₇₅", "sort": "in place of Ge", "height_over_the_boundary_A": -3.5, "neighbours": "1 Si at 2.58 Å and 3 Ge at 2.63 Å", "replaces_atom": 71}, "partition_energy_eV": {"inside Ge less inside Si₀.₂₅Ge₀.₇₅": {"r2SCAN": 0.05, "HSE06": 0.04}}, "band_offsets_eV": {"r2SCAN": {"clean": {"valence": 0.2, "conduction": 0.07}}, "HSE06": {"clean": {"valence": 0.21, "conduction": 0.06}}}, "at_a_lower_density_in_r2SCAN": {"dopant_density_in_1e14_per_cm2": 0.79, "segregation_energy_eV": {"from the interior of Si₀.₂₅Ge₀.₇₅": -0.01, "from the interior of Ge": 0.02}, "band_offset_shift_eV": null, "neighbours_at_the_interface": "1 Si at 2.58 Å and 3 Ge at 2.63 Å"}, "sites": [{"relaxed_in": "r2SCAN", "place": "the interior of Si₀.₂₅Ge₀.₇₅", "sort": "in place of Ge", "height_over_the_boundary_A": -16.1, "neighbours": "1 Si at 2.58 Å and 3 Ge at 2.63 Å", "replaces_atom": 33, "counts_as_the_interface": false, "energy_eV": {"r2SCAN": -0.01, "HSE06": -0.01}}, {"relaxed_in": "r2SCAN", "place": "the interior of Si₀.₂₅Ge₀.₇₅", "sort": "in place of Si", "height_over_the_boundary_A": -14.7, "neighbours": "1 Si at 2.58 Å and 3 Ge at 2.62 to 2.63 Å", "replaces_atom": 37, "counts_as_the_interface": false, "energy_eV": {"r2SCAN": 0.02}}, {"relaxed_in": "r2SCAN", "place": "the sixth atomic layer of Si₀.₂₅Ge₀.₇₅", "sort": "in place of Si", "height_over_the_boundary_A": -7.7, "neighbours": "1 Si at 2.58 Å and 3 Ge at 2.62 to 2.63 Å", "replaces_atom": 57, "counts_as_the_interface": false, "energy_eV": {"r2SCAN": 0.02}}, {"relaxed_in": "r2SCAN", "place": "the third atomic layer of Si₀.₂₅Ge₀.₇₅", "sort": "in place of Ge", "height_over_the_boundary_A": -3.5, "neighbours": "1 Si at 2.58 Å and 3 Ge at 2.63 Å", "replaces_atom": 71, "counts_as_the_interface": true, "energy_eV": {"r2SCAN": 0.0, "HSE06": 0.0}, "band_offset_shift_eV": {"r2SCAN": null, "HSE06": null}}, {"relaxed_in": "r2SCAN", "place": "the second atomic layer of Si₀.₂₅Ge₀.₇₅", "sort": "in place of Ge", "height_over_the_boundary_A": -2.1, "neighbours": "1 Si at 2.58 Å and 3 Ge at 2.63 Å", "replaces_atom": 75, "counts_as_the_interface": true, "energy_eV": {"r2SCAN": 0.01, "HSE06": 0.01}, "band_offset_shift_eV": {"r2SCAN": null, "HSE06": null}}, {"relaxed_in": "r2SCAN", "place": "the first atomic layer of Si₀.₂₅Ge₀.₇₅", "sort": "in place of Ge", "height_over_the_boundary_A": -0.7, "neighbours": "1 Si at 2.58 Å and 3 Ge at 2.63 Å", "replaces_atom": 77, "counts_as_the_interface": true, "energy_eV": {"r2SCAN": 0.03}, "band_offset_shift_eV": {"r2SCAN": null}}, {"relaxed_in": "r2SCAN", "place": "the first atomic layer of Ge", "sort": "in place of Ge", "height_over_the_boundary_A": 0.7, "neighbours": "4 Ge at 2.62 to 2.63 Å", "replaces_atom": 81, "counts_as_the_interface": true, "energy_eV": {"r2SCAN": 0.02}, "band_offset_shift_eV": {"r2SCAN": null}}, {"relaxed_in": "r2SCAN", "place": "the interior of Ge", "sort": "in place of Ge", "height_over_the_boundary_A": 13.6, "neighbours": "4 Ge at 2.63 Å", "replaces_atom": 117, "counts_as_the_interface": false, "energy_eV": {"r2SCAN": 0.03, "HSE06": 0.03}}], "change_in_an_electrons_potential_energy": {"about": "In r²SCAN, with the dopant on that lowest site: the median over the other atoms in slices of 4 Å, against the deep atoms of Si₀.₂₅Ge₀.₇₅.", "height_over_the_boundary_A": [-26, -22, -18, -14, -11, -6, -2, 2, 6, 10, 14, 18, 22, 26], "eV": [0.05, 0.05, 0.04, 0.01, -0.04, -0.21, -0.24, -0.14, -0.05, -0.02, 0.01, 0.03, 0.04, 0.05]}, "why_null": ["For r²SCAN's shift, HSE06's shift, the lower density's shift and a shift in sites: the doped cell has a partly filled band or bent bands, so that the shift depends on where it's read."], "structures": {"about": "Cartesian positions in Å, both relaxed in r²SCAN. The doped one has the lowest site at the interface, and began from PET-MAD's relaxed structure. Atoms count from 1.", "cell": [[7.9337, 0.0, 0.0], [0.0, 7.9337, 0.0], [0.0, 0.0, 56.6369]], "boundary_z": 28.04, "clean": ["Ge 3.970 2.015 0.713", "Ge 0.004 5.982 0.713", "Ge 3.971 5.920 0.713", "Ge 0.004 1.953 0.713", "Si 0.030 0.001 2.122", "Si 3.997 3.967 2.122", "Ge 3.938 0.001 2.108", "Ge -0.028 3.967 2.108", "Si 1.968 0.000 3.495", "Si 5.935 3.967 3.495", "Ge 5.970 0.001 3.479", "Ge 2.004 3.967 3.479", "Ge 1.986 1.965 4.889", "Ge 5.952 5.932 4.889", "Ge 1.985 5.969 4.889", "Ge 5.952 2.003 4.889", "Ge 3.969 2.007 6.322", "Ge 0.002 5.974 6.322", "Ge 3.969 5.927 6.322", "Ge 0.002 1.960 6.322", "Si 0.023 0.000 7.724", "Si 3.990 3.967 7.724", "Ge 3.944 0.000 7.723", "Ge -0.023 3.967 7.723", "Si 1.964 0.000 9.097", "Si 5.931 3.967 9.097", "Ge 5.973 0.000 9.094", "Ge 2.006 3.967 9.094", "Ge 1.984 1.962 10.497", "Ge 5.951 5.929 10.497", "Ge 1.984 5.972 10.497", "Ge 5.950 2.005 10.497", "Ge 3.967 2.005 11.931", "Ge 0.001 5.972 11.931", "Ge 3.967 5.928 11.930", "Ge 0.000 1.961 11.930", "Si 0.020 0.000 13.332", "Si 3.988 3.967 13.331", "Ge 3.945 0.000 13.333", "Ge -0.022 3.967 13.333", "Si 1.962 0.000 14.704", "Si 5.929 3.967 14.705", "Ge 5.972 -0.001 14.704", "Ge 2.006 3.966 14.704", "Ge 1.983 1.961 16.106", "Ge 5.949 5.928 16.106", "Ge 1.982 5.972 16.105", "Ge 5.949 2.005 16.106", "Ge 3.966 2.004 17.539", "Ge -0.001 5.971 17.539", "Ge 3.966 5.928 17.539", "Ge -0.001 1.961 17.539", "Si 0.019 0.000 18.939", "Si 3.986 3.966 18.939", "Ge 3.944 -0.001 18.942", "Ge -0.023 3.966 18.942", "Si 1.960 -0.001 20.312", "Si 5.927 3.966 20.312", "Ge 5.972 -0.001 20.313", "Ge 2.005 3.966 20.313", "Ge 1.981 1.960 21.714", "Ge 5.948 5.926 21.714", "Ge 1.981 5.973 21.714", "Ge 5.948 2.006 21.714", "Ge 3.964 2.002 23.147", "Ge -0.003 5.969 23.147", "Ge 3.964 5.931 23.147", "Ge -0.003 1.964 23.147", "Si 0.015 0.000 24.541", "Si 3.982 3.966 24.541", "Ge 3.946 -0.001 24.557", "Ge -0.021 3.966 24.557", "Si 1.952 -0.001 25.914", "Si 5.919 3.966 25.914", "Ge 5.978 -0.001 25.928", "Ge 2.011 3.966 25.929", "Ge 1.978 1.952 27.324", "Ge 5.945 5.919 27.324", "Ge 1.978 5.980 27.323", "Ge 5.945 2.013 27.323", "Ge 3.962 1.975 28.755", "Ge -0.005 5.942 28.755", "Ge 3.962 5.959 28.755", "Ge -0.005 1.992 28.755", "Ge -0.013 0.000 30.176", "Ge 3.954 3.967 30.176", "Ge 3.972 0.000 30.192", "Ge 0.005 3.967 30.192", "Ge 1.976 0.000 31.605", "Ge 5.943 3.967 31.606", "Ge 5.951 0.000 31.622", "Ge 1.984 3.967 31.621", "Ge 1.980 1.980 33.043", "Ge 5.947 5.946 33.044", "Ge 1.980 5.954 33.043", "Ge 5.947 1.987 33.043", "Ge 3.964 1.982 34.473", "Ge -0.003 5.949 34.473", "Ge 3.964 5.952 34.473", "Ge -0.003 1.985 34.473", "Ge -0.004 0.001 35.902", "Ge 3.963 3.967 35.901", "Ge 3.966 0.000 35.904", "Ge -0.001 3.967 35.904", "Ge 1.981 0.000 37.332", "Ge 5.948 3.967 37.331", "Ge 5.949 0.000 37.334", "Ge 1.982 3.967 37.334", "Ge 1.982 1.983 38.762", "Ge 5.948 5.950 38.762", "Ge 1.981 5.951 38.762", "Ge 5.948 1.984 38.762", "Ge 3.965 1.984 40.192", "Ge -0.002 5.950 40.192", "Ge 3.965 5.951 40.192", "Ge -0.002 1.984 40.192", "Ge -0.001 0.000 41.621", "Ge 3.966 3.967 41.622", "Ge 3.966 0.000 41.622", "Ge -0.001 3.967 41.622", "Ge 1.983 0.001 43.051", "Ge 5.950 3.967 43.052", "Ge 5.950 0.001 43.051", "Ge 1.983 3.968 43.051", "Ge 1.983 1.985 44.481", "Ge 5.950 5.951 44.481", "Ge 1.983 5.951 44.481", "Ge 5.950 1.984 44.481", "Ge 3.966 1.984 45.911", "Ge 0.000 5.951 45.911", "Ge 3.966 5.950 45.911", "Ge 0.000 1.983 45.911", "Ge 0.001 0.000 47.342", "Ge 3.968 3.967 47.342", "Ge 3.966 0.001 47.340", "Ge 0.000 3.967 47.340", "Ge 1.985 0.001 48.772", "Ge 5.952 3.968 48.772", "Ge 5.949 0.001 48.769", "Ge 1.983 3.968 48.769", "Ge 1.984 1.986 50.200", "Ge 5.951 5.953 50.200", "Ge 1.985 5.950 50.200", "Ge 5.951 1.983 50.200", "Ge 3.968 1.988 51.630", "Ge 0.001 5.955 51.630", "Ge 3.968 5.947 51.630", "Ge 0.001 1.980 51.630", "Ge 0.006 0.001 53.068", "Ge 3.972 3.967 53.068", "Ge 3.965 0.000 53.051", "Ge -0.002 3.968 53.052", "Ge 1.995 0.001 54.497", "Ge 5.961 3.967 54.498", "Ge 5.944 0.001 54.481", "Ge 1.976 3.968 54.481", "Ge 1.987 1.993 55.918", "Ge 5.954 5.960 55.918", "Ge 1.987 5.942 55.918", "Ge 5.954 1.975 55.918"], "doped": ["Ge 3.974 2.031 0.683", "Ge 0.007 5.998 0.684", "Ge 3.974 5.936 0.683", "Ge 0.007 1.970 0.684", "Si 0.034 0.017 2.090", "Si 4.001 3.984 2.090", "Ge 3.942 0.017 2.075", "Ge -0.025 3.984 2.075", "Si 1.971 0.017 3.458", "Si 5.938 3.984 3.459", "Ge 5.974 0.017 3.443", "Ge 2.007 3.984 3.443", "Ge 1.988 1.982 4.849", "Ge 5.955 5.949 4.849", "Ge 1.988 5.987 4.849", "Ge 5.955 2.019 4.849", "Ge 3.971 2.025 6.279", "Ge 0.004 5.992 6.278", "Ge 3.971 5.945 6.279", "Ge 0.004 1.978 6.278", "Si 0.025 0.018 7.677", "Si 3.992 3.985 7.677", "Ge 3.947 0.018 7.676", "Ge -0.020 3.985 7.674", "Si 1.966 0.019 9.047", "Si 5.934 3.986 9.045", "Ge 5.975 0.019 9.044", "Ge 2.007 3.986 9.041", "Ge 1.985 1.982 10.442", "Ge 5.954 5.947 10.442", "Ge 1.985 5.990 10.442", "Ge 5.953 2.025 10.442", "Ge 3.969 2.027 11.870", "Ge 0.002 5.992 11.874", "Ge 3.969 5.945 11.870", "Ge 0.002 1.981 11.874", "Si 0.023 0.020 13.271", "Si 3.990 3.986 13.271", "Ge 3.945 0.019 13.263", "Ge -0.021 3.986 13.274", "Si 1.968 0.020 14.635", "Si 5.930 3.987 14.642", "Ge 5.970 0.020 14.633", "Ge 2.008 3.987 14.640", "Ge 1.989 1.978 16.035", "Ge 5.948 5.952 16.035", "Ge 1.988 5.996 16.035", "Ge 5.948 2.022 16.035", "Ge 3.968 2.026 17.473", "Ge 0.001 6.001 17.458", "Ge 3.969 5.948 17.473", "Ge 0.001 1.972 17.457", "Si 0.024 0.020 18.869", "Si 3.991 3.987 18.873", "Ge 3.946 0.020 18.877", "Ge -0.023 3.986 18.838", "Si 1.961 0.021 20.244", "Si 5.946 3.988 20.222", "Ge 5.977 0.021 20.243", "Ge 1.991 3.988 20.220", "Ge 1.951 1.990 21.630", "Ge 5.989 5.938 21.629", "Ge 1.951 5.985 21.630", "Ge 5.988 2.038 21.629", "Ge 3.969 2.156 22.997", "Ge 0.003 5.982 23.115", "Ge 3.969 5.819 22.996", "Ge 0.003 1.993 23.114", "Si 0.029 0.021 24.501", "Si 3.989 3.988 24.540", "Sb 3.965 0.020 24.532", "Ge -0.015 3.988 24.533", "Si 1.842 0.021 26.001", "Si 5.936 3.988 25.898", "Ge 6.124 0.021 26.036", "Ge 2.008 3.988 25.914", "Ge 1.975 2.001 27.352", "Ge 5.965 5.905 27.358", "Ge 1.975 5.974 27.351", "Ge 5.965 2.071 27.358", "Ge 3.969 1.997 28.773", "Ge 0.006 5.945 28.800", "Ge 3.969 5.977 28.773", "Ge 0.006 2.029 28.800", "Ge -0.003 0.020 30.196", "Ge 3.964 3.987 30.198", "Ge 3.981 0.020 30.208", "Ge 0.016 3.987 30.250", "Ge 1.987 0.019 31.623", "Ge 5.945 3.986 31.638", "Ge 5.959 0.019 31.639", "Ge 2.003 3.986 31.657", "Ge 1.994 1.994 33.067", "Ge 5.952 5.969 33.066", "Ge 1.994 5.977 33.067", "Ge 5.953 2.003 33.065", "Ge 3.974 1.996 34.497", "Ge 0.006 5.968 34.489", "Ge 3.974 5.974 34.498", "Ge 0.006 2.001 34.489", "Ge 0.005 0.018 35.917", "Ge 3.972 3.984 35.918", "Ge 3.975 0.018 35.928", "Ge 0.007 3.985 35.917", "Ge 1.987 0.016 37.347", "Ge 5.957 3.983 37.343", "Ge 5.959 0.016 37.350", "Ge 1.989 3.983 37.346", "Ge 1.988 2.000 38.773", "Ge 5.957 5.965 38.774", "Ge 1.988 5.966 38.773", "Ge 5.957 2.001 38.774", "Ge 3.973 1.999 40.199", "Ge 0.006 5.965 40.201", "Ge 3.973 5.965 40.199", "Ge 0.006 2.000 40.201", "Ge 0.005 0.015 41.627", "Ge 3.972 3.982 41.627", "Ge 3.972 0.015 41.626", "Ge 0.006 3.982 41.629", "Ge 1.989 0.015 43.053", "Ge 5.955 3.982 43.054", "Ge 5.955 0.015 43.053", "Ge 1.989 3.982 43.054", "Ge 1.989 1.998 44.480", "Ge 5.955 5.966 44.480", "Ge 1.989 5.965 44.480", "Ge 5.955 1.998 44.480", "Ge 3.972 1.999 45.907", "Ge 0.005 5.966 45.907", "Ge 3.972 5.965 45.907", "Ge 0.005 1.998 45.907", "Ge 0.006 0.015 47.335", "Ge 3.973 3.982 47.335", "Ge 3.971 0.015 47.333", "Ge 0.005 3.982 47.332", "Ge 1.990 0.015 48.762", "Ge 5.957 3.982 48.762", "Ge 5.954 0.015 48.759", "Ge 1.987 3.982 48.759", "Ge 1.989 2.000 50.187", "Ge 5.956 5.967 50.187", "Ge 1.989 5.964 50.187", "Ge 5.956 1.997 50.187", "Ge 3.973 2.003 51.614", "Ge 0.006 5.970 51.614", "Ge 3.973 5.962 51.614", "Ge 0.006 1.995 51.614", "Ge 0.010 0.016 53.049", "Ge 3.977 3.982 53.049", "Ge 3.969 0.016 53.032", "Ge 0.002 3.982 53.032", "Ge 1.999 0.016 54.475", "Ge 5.966 3.983 54.475", "Ge 5.947 0.016 54.459", "Ge 1.981 3.983 54.459", "Ge 1.991 2.009 55.892", "Ge 5.957 5.975 55.892", "Ge 1.990 5.958 55.892", "Ge 5.957 1.991 55.892"]}, "run_times": ["r²SCAN relaxation in our DFT code, 24 runs (160 atoms): 164 to 691 s each on 16 vCPUs (AMD EPYC).", "search of the dopant's sites with the learned potential PET-MAD (160 atoms): 569 s on 16 vCPUs (AMD EPYC).", "r²SCAN single point in our DFT code, 12 runs (2 to 160 atoms): 6 to 125 s each on 16 vCPUs (AMD EPYC).", "r²SCAN single point in our DFT code, 17 runs (160 atoms): 165 to 319 s each on 32 vCPUs (AMD EPYC).", "HSE06 single point in our DFT code, 10 runs (160 atoms): 149 to 225 s each on 32 vCPUs (AMD EPYC).", "HSE06 single point in our DFT code, 2 runs (2 to 8 atoms): 11 to 18 s each on 16 vCPUs (AMD EPYC).", "r²SCAN relaxation in our DFT code, 4 runs (320 atoms): 189 to 430 s each on 32 vCPUs (AMD EPYC).", "r²SCAN single point in our DFT code, 4 runs (320 atoms): 275 to 386 s each on 60 vCPUs (AMD EPYC, Intel Xeon).", "r²SCAN band edges of a bulk crystal in our DFT code, 4 runs (2 to 8 atoms): 4 to 10 s each on 16 vCPUs (AMD EPYC).", "HSE06 band edges of a bulk crystal in our DFT code, 2 runs (2 to 8 atoms): 7 to 23 s each on 16 vCPUs (AMD EPYC)."]}